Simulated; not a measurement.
{"material": "amorphous W₆₈Zr₃₂", "nominal_atomic_percent": {"W": 68.0, "Zr": 32.0}, "how_its_cells_were_made": "The learned potential PET-MAD-S 1.6 cooled 6 melts of about 100 atoms (starting temperature 2600 to 3100 K) at 21 to 24 K/ps, with its pressure corrected to DFT's, to 45% of their starting temperature, and then to 300 K in a few ps. VASP, in r²SCAN at one k-point, without spin, then relaxed each glass's atoms and volume at 0 K. So fast a quench leaves more disorder than a real glass has, and the composition may really crystallise or unmix.", "cell": "Number 3 of 5. One cell's values scatter about the glass's.", "atoms_in_the_cell": {"W": 68, "Zr": 32}, "structure": {"method": "A learned potential's quench, relaxed in r²SCAN by VASP.", "cubic_cell_side_angstrom": 12.274, "positions_angstrom": {"W": [[12.1, 9.23, 7.9], [1.61, 5.71, 10.08], [4.49, 9.83, 6.71], [10.58, 0.85, 5.09], [4.58, 2.65, 8.3], [9.95, 0.1, 2.6], [2.63, 3.3, 10.05], [8.7, 0.74, 7.29], [0.3, 10.8, 10.54], [3.64, 2.06, 5.56], [10.43, 7.33, 0.66], [10.92, 6.79, 8.28], [2.51, 7.4, 2.1], [1.98, 8.75, 6.31], [2.92, 10.02, 11.2], [1.17, 9.11, 3.72], [4.76, 10.5, 9.27], [8.74, 6.57, 6.81], [4.73, 1.12, 1.47], [9.43, 4.53, 8.28], [4.91, 4.3, 5.25], [3.06, 4.69, 7.58], [4.51, 6.06, 3.1], [1.89, 12.05, 0.34], [7.12, 3.12, 1.11], [7.38, 0.7, 1.95], [7.74, 1.47, 11.39], [7.8, 8.58, 0.34], [0.38, 11.74, 3.07], [1.54, 3.58, 5.71], [1.04, 0.83, 5.68], [0.23, 1.68, 1.55], [11.25, 2.52, 6.96], [7.95, 0.53, 4.66], [2.64, 2.29, 0.34], [0.56, 3.72, 11.9], [6.28, 1.64, 6.55], [12.01, 2.67, 3.92], [8.76, 5.27, 0.9], [6.16, 2.32, 3.76], [1.08, 6.47, 7.43], [1.86, 1.95, 7.92], [12.11, 6.91, 2.84], [2.64, 1.25, 3.17], [4.52, 3.62, 2.09], [6.55, 4.96, 7.45], [7.28, 2.91, 8.78], [4.12, 6.81, 6.43], [2.67, 11.16, 5.06], [7.97, 4.12, 10.9], [0.22, 4.02, 8.62], [7.45, 9.94, 10.22], [6.84, 11.08, 7.14], [4.2, 0.14, 7.35], [11.18, 4.61, 1.76], [10.14, 9.47, 11.4], [3.06, 7.41, 11.69], [0.03, 10.6, 5.62], [0.7, 6.22, 0.42], [6.55, 6.37, 5.19], [7.14, 7.43, 2.64], [10.13, 2.5, 9.53], [6.89, 4.76, 3.11], [5.44, 8.37, 10.82], [11.33, 11.69, 0.42], [8.66, 11.32, 0.34], [3.22, 4.9, 0.11], [3.35, 0.59, 10.18]], "Zr": [[0.66, 9.27, 0.86], [1.96, 11.06, 8.2], [6.28, 8.04, 8.01], [3.08, 8.12, 8.89], [11.25, 7.92, 5.5], [11.31, 4.97, 5.73], [7.48, 8.91, 5.25], [4.3, 8.67, 4.23], [7.24, 10.36, 2.66], [8.22, 3.6, 5.72], [6.0, 5.86, 0.29], [10.01, 2.25, 0.17], [5.01, 8.56, 1.31], [11.46, 12.19, 7.84], [10.76, 5.21, 10.9], [0.13, 8.0, 10.42], [9.23, 9.34, 8.18], [0.35, 1.3, 10.57], [4.86, 5.56, 9.7], [9.24, 2.91, 3.04], [3.21, 10.74, 2.24], [10.3, 9.46, 2.52], [9.71, 12.04, 10.08], [8.24, 6.91, 10.13], [6.34, 0.46, 9.39], [5.19, 2.82, 11.26], [5.64, 11.25, 12.09], [9.32, 6.23, 3.74], [1.74, 4.22, 2.66], [5.26, 11.89, 4.41], [1.95, 6.35, 4.76], [9.58, 10.65, 5.51]]}}, "density": {"method": "The volume that VASP's r²SCAN gave after the learned potential's quench.", "known_error": "Against 31 measured amorphous metals it was 3% high on average, and its root-mean-square error in a change was 9%.", "g_per_cm3": 13.8}, "resistivity": {"method": "Calculated by the Kubo–Greenwood formula, in r²SCAN without spin, by our plane-wave PAW DFT code, at 500 eV on a shifted 3×3×3 mesh. The formula's delta function is broadened to a half-width of 0.1 eV at 1/e of its height. The conductivity is averaged over the axes. The structure is VASP's relaxed one, with no thermal motion, so the temperature enters only by the Fermi function. Spin–orbit coupling, localisation beyond the cell, and a real sample's impurities, voids and surfaces are left out.", "known_error": "It narrowly missed our bar on 93 measured amorphous metals with under 40% of Mn, Fe and Co. It was about 10% low on average, and the root-mean-square error of the logarithm was 26% (32% among films), against 53% for one constant. By a split made afterwards, the 71 that are based on transition metals give 21% against 28%, with 83% of clearly different pairs in the right order, where our bar is 85%. All ten that measure over 300 µΩ cm came out at 0.4 to 0.7 of that. Only one of the 93 held nitrogen, and none was a boride or phosphide of an early transition metal.", "cautions": ["Some of these results are doubtful; see the notes after them."], "at_300_k_microohm_cm": 164.0, "at_other_broadenings_microohm_cm": {"0.05 eV": 173.0, "0.2 eV": 151.0, "0.4 eV": 144.0}, "notes_on_the_results": {"cautions": ["In this cell, the program found no broadening at which the conductivity is level at 300 K.", "Among the checked alloys that were calculated at 100 to 200 µΩ cm, one constant did as well as this method (22%), so a small difference from another such alloy may not be real."]}}, "density_of_states": {"method": "Our sums over the same levels, in r²SCAN without spin, by our plane-wave PAW DFT code, each broadened by exp(−x²/s²) with s = 0.15 eV, and counting both spins.", "known_error": "It wasn't checked against measurements. A measured Sommerfeld coefficient is larger than the bare one, by the electrons' coupling to vibrations and spins.", "at_the_fermi_level_per_ev_and_atom": 0.75}, "run_times": ["r²SCAN ground state and Kubo–Greenwood sums in our DFT code (100 atoms): 405 s on 16 vCPUs (AMD EPYC)."]}